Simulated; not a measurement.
{"subject": "Diffusion of La along the Σ5 (310)[001] symmetric tilt boundary of Rh (fcc)", "series": ["Solutes and the host's own atoms diffusing along the Σ5 (310)[001] symmetric tilt boundary of Rh (fcc), in which the moving element changes", "Diffusion of La along grain boundaries of Rh (fcc), in which the boundary changes", "Diffusion of La along the Σ5 (310)[001] symmetric tilt boundary of metals, in which the host changes"], "method": "Plane-wave PAW r²SCAN, at a cutoff of 450 eV, with no spin–orbit coupling, zero-point energy, tunnelling or entropy. The periodic cell has 152 sites and one defect, 9.7 Å from its images. Its size is fixed, as are the atoms at its second boundary, 11.8 Å away. The perfect crystal's cell has 108 sites, and meshes that are about as dense. A learned potential proposed the defect's forms and the hops between them, some of several atoms at once, within about 4.5 Å of the boundary. An optimiser of ours then relaxed on r²SCAN's forces the forms that might be lowest, and the forms and saddles of the lowest routes, aiming at 0.03 eV/Å, on 4 k-points and with a Gaussian smearing of 0.25 eV. Those runs had no spin. It passed by those of the host's hops that the potential, corrected by the case's DFT results, put about 0.3 eV or more under their route's top. Hops in which atoms pass from site to site in a ring round the cell were left out. Each relaxed hop was traced from end to end, in steps that move no atom by more than about 1 Å, so a short one may have no points but its ends and its top. No frequencies were calculated. Each energy is a single point on 28 k-points, with a search for lower electronic states, extrapolated from a smearing of 0.15 eV. There the program solves a few k-points and interpolates to the rest, and the search's trials take a coarser mesh. The other methods are such single points on r²SCAN's deciding structures, on 28 k-points, scaled to their own volume of Rh: PBEsol (360 eV, lengths × 0.9943) and RPBE (360 eV, lengths × 1.0142). Lengths, charges and moments are r²SCAN's. A route is a chain of hops that carries La on without end, at least partly along the named direction, and its migration barrier is its highest point over that defect's lowest form. A guest and its vacancy or extra atom travel together, within about half the cell's width, so routes on which they part are left out. Each activation energy counts from the lowest state in its own cell, so where the boundary binds the mover it can have a higher one than the crystal and still carry more. An activation energy adds the cost of forming that defect from the lowest state of La in the same cell, with the host's atoms taken from or given to the perfect crystal.", "known_errors": "In random cases without a gap, a second search, twice as hard and on another potential, changed the easiest direction's value by 0.03 eV on average (2% of the mean value), and by over 0.1 eV in 4 of 32, and the other direction's by 0.02 eV on average (1% of the mean value), and by over 0.1 eV in 3 of 32. In tests, mostly of metals' grain boundaries, a new search in a cell of about twice the area changed the easiest direction's value by 0.15 eV on average (8% of the mean value), and by over 0.1 eV in 7 of 12, and the other direction's by 0.13 eV on average (6% of the mean value), and by over 0.1 eV in 3 of 11. One ordered boundary or interface at 0 K isn't a real one, which is more disordered and has many routes.", "lab_check": "This sort missed its lab check, of activation energies in metals. Differences between guests in one metal were off by 0.41 eV, or 148% of their measured size. Differences between metals' self-diffusion were off by 0.50 eV, or 54% of their measured size. Most guests' measurements are of the triple product, which includes segregation, and were compared with the route's top over the guest in the perfect crystal. The median of three of our higher-energy boundaries stood for a polycrystal. Each was taken in its easiest direction, though a real polycrystal needs the harder ones too.", "clean_boundary": {"method": "r²SCAN", "crystal": "fcc", "sigma": 5, "disorientation_deg": 36.87, "energy_J_m2": 1.458, "excess_volume_A": 0.35, "work_of_separation_J_m2": 4.14, "roomiest_hole_radius_A": 2.08, "roomiest_hole_radius_in_the_bulk_A": 1.9, "repeat_in_coincidence_cells": 1, "found_by": "A search of 3,467 trials on interatomic potentials, ranked by the learned PET-MAD, varied the grains' slide, the boundary's number of atoms and its repeat, at the crystal's composition. r²SCAN relaxed the lowest candidates, and this is the lowest of those that ended soundly, or the simplest that ties with it."}, "doubts": ["Some of these results are doubtful; see the notes after them."], "in_the_perfect_crystal": [{"defect": "La on a site", "searched": {"PET-MAD": {"starts": 5, "forms": 1}, "r²SCAN": {"forms": 1}}, "forms": [{"form": "A", "La": {"neighbours_A": {"Rh": [2.78, 2.78, 2.78, 2.78, 2.78, 2.78, 2.78, 2.78, 2.78, 2.78, 2.78, 2.78]}, "next_atom_beyond_those_A": 3.79, "Voronoi_volume_A3": 15.2, "from_the_nearest_Rh_site_A": 0.0, "Bader_charge_e": 1.2}, "over_the_lowest_form_eV": {"r²SCAN": 0.0}}], "lowest_form_over_the_lowest_state_of_La_here_eV": {"r²SCAN": 0.0, "PBEsol": 0.0, "RPBE": 0.0}}, {"defect": "La in place of Rh, with one Rh vacancy", "searched": {"PET-MAD": {"starts": 20, "forms": 7, "paths": 16}, "r²SCAN": {"forms": 2, "paths": 1}}, "forms": [{"form": "A", "La": {"neighbours_A": {"Rh": [2.53, 2.53, 2.53, 2.53]}, "next_atom_beyond_those_A": 3.05, "Voronoi_volume_A3": 18.4, "from_the_nearest_Rh_site_A": 1.33, "Bader_charge_e": 1.28}, "emptiest_Rh_site_before_it_was_emptied": {"neighbours_A": {"Rh": [2.69, 2.69, 2.69, 2.69, 2.69, 2.69, 2.69, 2.69, 2.69, 2.69, 2.69, 2.69]}, "next_atom_beyond_those_A": 3.8, "Voronoi_volume_A3": 13.7}, "nearest_atom_to_that_site_now_A": 1.36, "La_to_that_A": 1.36, "over_the_lowest_form_eV": {"r²SCAN": 0.0}}, {"form": "B", "La": {"neighbours_A": {"Rh": [2.77, 2.77, 2.78, 2.78, 2.78, 2.79, 2.79, 2.79, 2.79, 2.8, 2.8, 2.81]}, "next_atom_beyond_those_A": 3.76, "Voronoi_volume_A3": 15.3, "from_the_nearest_Rh_site_A": 0.04, "Bader_charge_e": 1.2}, "emptiest_Rh_site_before_it_was_emptied": {"neighbours_A": {"Rh": [2.69, 2.69, 2.69, 2.69, 2.69, 2.69, 2.69, 2.69, 2.69, 2.69, 2.69, 2.69]}, "next_atom_beyond_those_A": 3.8, "Voronoi_volume_A3": 13.7}, "nearest_atom_to_that_site_now_A": 2.56, "La_to_that_A": 4.62, "over_the_lowest_form_eV": {"r²SCAN": 1.11}}], "lowest_form_over_the_lowest_state_of_La_here_eV": {"r²SCAN": 0.64, "PBEsol": 0.9, "RPBE": 0.67}, "main_hops": [{"hop": 1, "between_forms": ["A", "B"], "atoms_that_move_A": [["Rh", 2.54], ["La", 1.33]], "La_at_the_top": {"neighbours_A": {"Rh": [2.64, 2.64, 2.66, 2.71, 2.81, 2.83, 2.94, 2.95, 2.97, 2.98, 3.06, 3.11]}, "next_atom_beyond_those_A": 3.5, "Voronoi_volume_A3": 16.4, "Bader_charge_e": 1.25}, "top_over_its_two_ends_eV": {"r²SCAN": [2.06, 0.95]}, "top_over_the_lowest_form_eV": {"r²SCAN": 2.06}}], "lowest_route_in_any_direction": {"hops_in_a_repeat": 4, "repeat_A": 2.69, "highest_hop": 1, "migration_barrier_eV": {"r²SCAN": 2.06, "PBEsol": 2.15, "RPBE": 1.86}}}, {"defect": "La as an interstitial, or on a site beside an interstitial Rh atom", "not_calculated": "The learned potential put this defect's forms, and any routes that it found, over 1 eV above another's."}], "at_the_boundary": [{"defect": "La on a site", "searched": {"PET-MAD": {"starts": 23, "forms": 7}, "r²SCAN": {"forms": 1}}, "forms": [{"form": "A", "La": {"height_A": 0.62, "neighbours_A": {"Rh": [2.77, 2.77, 2.85, 2.85, 2.97, 2.97, 2.99, 3.03, 3.03, 3.04, 3.15, 3.21, 3.21, 3.29]}, "next_atom_beyond_those_A": 3.61, "Voronoi_volume_A3": 18.3, "from_the_nearest_Rh_site_A": 0.39, "Bader_charge_e": 1.41}, "over_the_lowest_form_eV": {"r²SCAN": 0.0}}], "lowest_form_over_the_lowest_state_of_La_here_eV": {"r²SCAN": 0.0, "PBEsol": 0.0, "RPBE": 0.0}}, {"defect": "La in place of Rh, with one Rh vacancy", "searched": {"PET-MAD": {"starts": 167, "forms": 105, "paths": 164}, "r²SCAN": {"forms": 10, "paths": 4, "further_tops_looked_at": 3}}, "forms": [{"form": "A", "La": {"height_A": 0.59, "neighbours_A": {"Rh": [2.76, 2.78, 2.83, 2.99, 3.06, 3.13, 3.21, 3.32, 3.39, 3.42, 3.44]}, "next_atom_beyond_those_A": 3.48, "Voronoi_volume_A3": 21.3, "from_the_nearest_Rh_site_A": 1.23, "Bader_charge_e": 1.49}, "emptiest_Rh_site_before_it_was_emptied": {"height_A": 0.58, "neighbours_A": {"Rh": [2.45, 2.59, 2.59, 2.6, 2.61, 2.7, 2.7, 2.72, 2.72]}, "next_atom_beyond_those_A": 3.22, "Voronoi_volume_A3": 14.4}, "nearest_atom_to_that_site_now_A": 1.23, "La_to_that_A": 1.23, "host_atoms_well_off_their_sites": 1, "over_the_lowest_form_eV": {"r²SCAN": 0.0}}, {"form": "B", "La": {"height_A": 0.5, "neighbours_A": {"Rh": [2.75, 2.75, 2.76, 2.97, 2.98, 3.19, 3.29, 3.3, 3.37, 3.37, 3.43, 3.49, 3.49, 3.5, 3.5]}, "next_atom_beyond_those_A": 3.86, "Voronoi_volume_A3": 20.8, "from_the_nearest_Rh_site_A": 1.15, "Bader_charge_e": 1.47}, "emptiest_Rh_site_before_it_was_emptied": {"height_A": 1.77, "neighbours_A": {"Rh": [2.45, 2.6, 2.63, 2.63, 2.64, 2.64, 2.67, 2.67, 2.72, 2.72]}, "next_atom_beyond_those_A": 3.56, "Voronoi_volume_A3": 14.3}, "nearest_atom_to_that_site_now_A": 1.31, "La_to_that_A": 1.31, "over_the_lowest_form_eV": {"r²SCAN": 0.03}}, {"form": "C", "La": {"height_A": 0.68, "neighbours_A": {"Rh": [2.76, 2.87, 2.87, 3.06, 3.09, 3.09, 3.23, 3.23, 3.37, 3.38, 3.43, 3.52, 3.52]}, "next_atom_beyond_those_A": 3.6, "Voronoi_volume_A3": 21.7, "from_the_nearest_Rh_site_A": 1.14, "Bader_charge_e": 1.52}, "emptiest_Rh_site_before_it_was_emptied": {"height_A": 0.58, "neighbours_A": {"Rh": [2.45, 2.59, 2.59, 2.6, 2.61, 2.7, 2.7, 2.72, 2.72]}, "next_atom_beyond_those_A": 3.22, "Voronoi_volume_A3": 14.4}, "nearest_atom_to_that_site_now_A": 1.31, "La_to_that_A": 1.31, "host_atoms_well_off_their_sites": 2, "over_the_lowest_form_eV": {"r²SCAN": 0.03}}, {"form": "D", "La": {"height_A": 2.38, "neighbours_A": {"Rh": [2.79, 2.86, 2.96, 2.98, 3.05, 3.06, 3.2, 3.3, 3.3, 3.32, 3.36, 3.36]}, "next_atom_beyond_those_A": 3.59, "Voronoi_volume_A3": 21.8, "from_the_nearest_Rh_site_A": 1.28, "Bader_charge_e": 1.52}, "emptiest_Rh_site_before_it_was_emptied": {"height_A": 3.48, "neighbours_A": {"Rh": [2.63, 2.63, 2.67, 2.67, 2.68, 2.69, 2.69, 2.69, 2.69, 2.7, 2.7, 2.77]}, "next_atom_beyond_those_A": 3.8, "Voronoi_volume_A3": 13.7}, "nearest_atom_to_that_site_now_A": 1.93, "La_to_that_A": 1.93, "host_atoms_well_off_their_sites": 5, "over_the_lowest_form_eV": {"r²SCAN": 1.49}}, {"form": "E", "La": {"height_A": 0.57, "neighbours_A": {"Rh": [2.78, 2.79, 2.8, 2.8, 2.94, 3.02, 3.03, 3.03, 3.04, 3.04, 3.16, 3.16, 3.22]}, "next_atom_beyond_those_A": 3.67, "Voronoi_volume_A3": 18.7, "from_the_nearest_Rh_site_A": 0.47, "Bader_charge_e": 1.39}, "emptiest_Rh_site_before_it_was_emptied": {"height_A": 0.99, "neighbours_A": {"Rh": [2.7, 2.7, 2.72, 2.72, 2.72, 2.72, 2.73, 2.73, 2.73, 2.77]}, "next_atom_beyond_those_A": 3.31, "Voronoi_volume_A3": 16.0}, "nearest_atom_to_that_site_now_A": 2.66, "La_to_that_A": 3.2, "over_the_lowest_form_eV": {"r²SCAN": 1.56}}, {"form": "F", "La": {"height_A": 0.6, "neighbours_A": {"Rh": [2.76, 2.76, 2.85, 2.85, 2.96, 2.96, 3.01, 3.03, 3.04, 3.04, 3.14, 3.2, 3.21, 3.31]}, "next_atom_beyond_those_A": 3.79, "Voronoi_volume_A3": 18.5, "from_the_nearest_Rh_site_A": 0.4, "Bader_charge_e": 1.4}, "emptiest_Rh_site_before_it_was_emptied": {"height_A": 0.99, "neighbours_A": {"Rh": [2.7, 2.7, 2.72, 2.72, 2.72, 2.72, 2.73, 2.73, 2.73, 2.77]}, "next_atom_beyond_those_A": 3.31, "Voronoi_volume_A3": 16.0}, "nearest_atom_to_that_site_now_A": 2.64, "La_to_that_A": 3.48, "over_the_lowest_form_eV": {"r²SCAN": 1.57}}, {"form": "G", "La": {"height_A": 2.65, "neighbours_A": {"Rh": [2.59, 2.77, 2.79, 2.95, 2.97, 3.02, 3.14, 3.16, 3.27, 3.29]}, "next_atom_beyond_those_A": 3.43, "Voronoi_volume_A3": 20.7, "from_the_nearest_Rh_site_A": 1.33, "Bader_charge_e": 1.45}, "emptiest_Rh_site_before_it_was_emptied": {"height_A": 2.85, "neighbours_A": {"Rh": [2.61, 2.64, 2.68, 2.68, 2.69, 2.7, 2.7, 2.7, 2.71, 2.71, 2.73, 2.73]}, "next_atom_beyond_those_A": 3.76, "Voronoi_volume_A3": 13.8}, "nearest_atom_to_that_site_now_A": 1.61, "La_to_that_A": 1.61, "host_atoms_well_off_their_sites": 1, "over_the_lowest_form_eV": {"r²SCAN": 1.77}}], "lowest_form_over_the_lowest_state_of_La_here_eV": {"r²SCAN": 0.08, "PBEsol": 0.16, "RPBE": 0.07}, "main_hops": [{"hop": 1, "between_forms": ["G", "D"], "atoms_that_move_A": [["Rh", 3.78], ["Rh", 1.95], ["Rh", 1.0], ["Rh", 0.9], ["Rh", 0.87]], "Rh_at_the_top": {"height_A": 1.44, "neighbours_A": {"Rh": [2.39, 2.42, 2.55, 2.63, 2.84, 2.89, 3.0, 3.09], "La": [2.63]}, "next_atom_beyond_those_A": 3.46, "Voronoi_volume_A3": 16.1, "Bader_charge_e": -0.16}, "top_over_its_two_ends_eV": {"r²SCAN": [0.87, 1.16]}, "top_over_the_lowest_form_eV": {"r²SCAN": 2.64}}, {"hop": 2, "between_forms": ["F", "E"], "atoms_that_move_A": [["La", 3.11]], "La_at_the_top": {"height_A": 0.13, "neighbours_A": {"Rh": [2.47, 2.48, 2.68, 2.69, 2.79]}, "next_atom_beyond_those_A": 3.08, "Voronoi_volume_A3": 21.0, "Bader_charge_e": 1.31}, "top_over_its_two_ends_eV": {"r²SCAN": [1.13, 1.14]}, "top_over_the_lowest_form_eV": {"r²SCAN": 2.7}}], "lowest_route_along_[001]": {"hops_in_a_repeat": 12, "repeat_A": {"[001]": 3.8, "[1-30]": 0.0}, "highest_hop": 1, "migration_barrier_eV": {"r²SCAN": 2.64, "PBEsol": 2.82, "RPBE": 2.45}}, "lowest_route_along_[1-30]": {"hops_in_a_repeat": 10, "repeat_A": {"[001]": 0.0, "[1-30]": 6.01}, "highest_hop": 2, "migration_barrier_eV": {"r²SCAN": 2.7, "PBEsol": 2.97, "RPBE": 2.56}}}, {"defect": "La as an interstitial, or on a site beside an interstitial Rh atom", "searched": {"PET-MAD": {"starts": 139, "forms": 55, "paths": 689}, "r²SCAN": {"forms": 14, "paths": 8, "further_tops_looked_at": 36}}, "forms": [{"form": "A", "La": {"height_A": 0.61, "neighbours_A": {"Rh": [2.77, 2.79, 2.84, 2.96, 2.96, 2.97, 2.97, 3.05, 3.06, 3.07, 3.17, 3.2, 3.21, 3.33]}, "next_atom_beyond_those_A": 3.59, "Voronoi_volume_A3": 18.6, "from_the_nearest_Rh_site_A": 0.41, "Bader_charge_e": 1.42}, "Rh_atom_farthest_off_a_site": {"height_A": 1.24, "neighbours_A": {"Rh": [2.46, 2.49, 2.49, 2.5, 2.62, 2.66, 2.66, 2.82, 2.86]}, "next_atom_beyond_those_A": 3.12, "Voronoi_volume_A3": 14.4, "from_the_nearest_Rh_site_A": 1.48}, "La_to_that_A": 4.48, "host_atoms_well_off_their_sites": 4, "over_the_lowest_form_eV": {"r²SCAN": 0.0}}, {"form": "B", "La": {"height_A": 0.62, "neighbours_A": {"Rh": [2.8, 2.8, 2.9, 2.9, 2.94, 2.97, 2.98, 3.09, 3.1, 3.1, 3.15, 3.16, 3.16, 3.3]}, "next_atom_beyond_those_A": 3.65, "Voronoi_volume_A3": 18.8, "from_the_nearest_Rh_site_A": 0.4, "Bader_charge_e": 1.44}, "Rh_atom_farthest_off_a_site": {"height_A": 0.99, "neighbours_A": {"Rh": [2.45, 2.5, 2.58, 2.59, 2.59, 2.59, 2.6, 2.61, 2.72, 2.72]}, "next_atom_beyond_those_A": 3.51, "Voronoi_volume_A3": 13.4, "from_the_nearest_Rh_site_A": 1.72}, "La_to_that_A": 4.16, "host_atoms_well_off_their_sites": 4, "over_the_lowest_form_eV": {"r²SCAN": 0.06}}, {"form": "C", "La": {"height_A": 0.52, "neighbours_A": {"Rh": [2.56, 2.82, 2.82, 2.82, 2.82, 2.85, 2.94, 2.94, 3.02, 3.03, 3.24, 3.27]}, "next_atom_beyond_those_A": 3.6, "Voronoi_volume_A3": 17.6, "from_the_nearest_Rh_site_A": 0.1, "Bader_charge_e": 1.3}, "Rh_atom_farthest_off_a_site": {"height_A": 1.24, "neighbours_A": {"Rh": [2.48, 2.48, 2.51, 2.58, 2.62, 2.67, 2.75, 2.88, 3.12], "La": [3.03]}, "next_atom_beyond_those_A": 3.51, "Voronoi_volume_A3": 15.1, "from_the_nearest_Rh_site_A": 1.49}, "La_to_that_A": 3.03, "host_atoms_well_off_their_sites": 4, "over_the_lowest_form_eV": {"r²SCAN": 0.99}}, {"form": "D", "La": {"height_A": 0.46, "neighbours_A": {"Rh": [2.79, 2.8, 2.93, 3.0, 3.0, 3.03, 3.08, 3.09, 3.19, 3.35, 3.35, 3.36, 3.4, 3.47, 3.51, 3.56]}, "next_atom_beyond_those_A": 3.98, "Voronoi_volume_A3": 20.6, "from_the_nearest_Rh_site_A": 0.61, "Bader_charge_e": 1.5}, "Rh_atom_farthest_off_a_site": {"height_A": 0.47, "neighbours_A": {"Rh": [2.37, 2.38, 2.41, 2.57, 2.58, 2.73, 2.78, 2.89]}, "next_atom_beyond_those_A": 3.17, "Voronoi_volume_A3": 15.4, "from_the_nearest_Rh_site_A": 1.64}, "La_to_that_A": 3.51, "host_atoms_well_off_their_sites": 6, "over_the_lowest_form_eV": {"r²SCAN": 1.3}}, {"form": "E", "La": {"height_A": 0.33, "neighbours_A": {"Rh": [2.49, 2.72, 2.74, 2.75, 2.83, 2.83, 2.97, 3.0, 3.01, 3.11, 3.23]}, "next_atom_beyond_those_A": 3.27, "Voronoi_volume_A3": 17.1, "from_the_nearest_Rh_site_A": 0.35, "Bader_charge_e": 1.25}, "Rh_atom_farthest_off_a_site": {"height_A": 1.21, "neighbours_A": {"Rh": [2.47, 2.49, 2.5, 2.52, 2.61, 2.64, 2.73, 2.78, 2.84, 3.1]}, "next_atom_beyond_those_A": 3.42, "Voronoi_volume_A3": 14.4, "from_the_nearest_Rh_site_A": 1.5}, "La_to_that_A": 5.63, "host_atoms_well_off_their_sites": 4, "over_the_lowest_form_eV": {"r²SCAN": 1.5}}, {"form": "F", "La": {"height_A": 0.55, "neighbours_A": {"Rh": [2.62, 2.78, 2.83, 2.86, 2.87, 2.87, 2.93, 3.21, 3.27, 3.33, 3.33]}, "next_atom_beyond_those_A": 3.38, "Voronoi_volume_A3": 19.6, "from_the_nearest_Rh_site_A": 1.14, "Bader_charge_e": 1.41}, "Rh_atom_farthest_off_a_site": {"height_A": 1.01, "neighbours_A": {"Rh": [2.48, 2.56, 2.56, 2.57, 2.59, 2.59, 2.67, 2.69, 2.77], "La": [2.83]}, "next_atom_beyond_those_A": 3.6, "Voronoi_volume_A3": 14.0, "from_the_nearest_Rh_site_A": 1.82}, "La_to_that_A": 2.83, "host_atoms_well_off_their_sites": 6, "over_the_lowest_form_eV": {"r²SCAN": 1.59}}], "lowest_form_over_the_lowest_state_of_La_here_eV": {"r²SCAN": 0.8, "PBEsol": 0.86, "RPBE": 0.72}, "main_hops": [{"hop": 1, "between_forms": ["C", "F"], "atoms_that_move_A": [["La", 1.74], ["Rh", 1.71], ["Rh", 1.14], ["Rh", 1.13], ["Rh", 0.86]], "La_at_the_top": {"height_A": 0.57, "neighbours_A": {"Rh": [2.57, 2.63, 2.74, 2.77, 2.85, 2.86, 3.05, 3.11, 3.15, 3.19, 3.19, 3.22]}, "next_atom_beyond_those_A": 3.47, "Voronoi_volume_A3": 17.7, "Bader_charge_e": 1.3}, "top_over_its_two_ends_eV": {"r²SCAN": [1.07, 0.47]}, "top_over_the_lowest_form_eV": {"r²SCAN": 2.06}}, {"hop": 2, "between_forms": ["D", "E"], "atoms_that_move_A": [["Rh", 2.62], ["Rh", 2.62], ["La", 1.88], ["Rh", 1.64], ["Rh", 1.61], ["Rh", 1.25], ["Rh", 1.16]], "La_at_the_top": {"height_A": 0.25, "neighbours_A": {"Rh": [2.56, 2.7, 2.77, 2.82, 2.94, 2.96, 2.97, 2.98, 3.12, 3.15, 3.22, 3.27]}, "next_atom_beyond_those_A": 3.41, "Voronoi_volume_A3": 18.1, "Bader_charge_e": 1.32}, "top_over_its_two_ends_eV": {"r²SCAN": [1.19, 0.99]}, "top_over_the_lowest_form_eV": {"r²SCAN": 2.49}}], "lowest_route_along_[001]": {"highest_hop": 1, "migration_barrier_eV": {"r²SCAN": 2.06, "PBEsol": 2.09, "RPBE": 1.89}}, "lowest_route_along_[1-30]": {"highest_hop": 2, "migration_barrier_eV": {"r²SCAN": 2.49, "PBEsol": 2.64, "RPBE": 2.31}}}], "result": {"in the perfect crystal": {"carried_in_r²SCAN_by": "La in place of Rh, with one Rh vacancy", "activation_energy_eV": {"r²SCAN": 2.7, "PBEsol": 3.06, "RPBE": 2.53}}, "along [001]": {"carried_in_r²SCAN_by": "La in place of Rh, with one Rh vacancy", "activation_energy_eV": {"r²SCAN": 2.72, "PBEsol": 2.95, "RPBE": 2.52}}, "along [1-30]": {"carried_in_r²SCAN_by": "La in place of Rh, with one Rh vacancy", "activation_energy_eV": {"r²SCAN": 2.78, "PBEsol": 3.13, "RPBE": 2.64}}, "segregation_energy_eV_negative_if_bound": {"r²SCAN": -2.58, "PBEsol": -2.6, "RPBE": -2.38}, "easiest_top_over_the_lowest_state_in_the_perfect_crystal_eV": {"r²SCAN": 0.14, "PBEsol": 0.35, "RPBE": 0.14}, "easiest_direction_less_the_perfect_crystal_eV": {"r²SCAN": 0.02, "PBEsol": -0.1, "RPBE": -0.01}, "agreement": "In PBEsol the activation energy is lower along the boundary. In r²SCAN and RPBE the difference is within 0.05 eV of zero. They span 0.12 eV, or 120% of the largest.", "with_the_segregation_energy_counted": {"about": "That difference plus the segregation energy is the change in the activation energy of the flux of La, while it's dilute and in equilibrium with the perfect crystal. A strongly bound one soon fills its sites, and then gains less.", "easiest_direction_less_the_perfect_crystal_eV": {"r²SCAN": -2.56, "PBEsol": -2.7, "RPBE": -2.39}, "agreement": "The methods agree on the sign. In r²SCAN, PBEsol and RPBE that flux has a lower activation energy along the boundary. They span 0.31 eV, or 11% of the largest."}, "log10_rates": {"about": "The common logarithm of (kT/h) exp(−E/kT), per second, with that activation energy as E. The prefactor is assumed, and entropies and correlation are left out, so it may be off by a few powers of ten.", "at_100_C": {"easiest direction": {"r²SCAN": -23.8, "PBEsol": -27.0, "RPBE": -21.1, "spread": 5.9}, "perfect crystal": {"r²SCAN": -23.6, "PBEsol": -28.4, "RPBE": -21.3, "spread": 7.1}}, "at_400_C": {"easiest direction": {"r²SCAN": -7.2, "PBEsol": -8.9, "RPBE": -5.7, "spread": 3.2}, "perfect crystal": {"r²SCAN": -7.1, "PBEsol": -9.8, "RPBE": -5.8, "spread": 4.0}}}}, "structures": {"of": "La in place of Rh, with one Rh vacancy, at the boundary, relaxed in r²SCAN", "cell_A": [[7.6012, 6.0093, 0.0], [-7.6012, 6.0093, 0.0], [0.0, 0.0, 23.541]], "boundary_at_z_A": 11.77, "symbols": "Rh Rh Rh Rh Rh Rh Rh Rh Rh Rh Rh Rh Rh Rh Rh Rh Rh Rh Rh Rh Rh Rh Rh Rh Rh Rh Rh Rh Rh Rh Rh Rh Rh Rh Rh Rh Rh Rh Rh Rh Rh Rh Rh Rh Rh Rh Rh Rh Rh Rh Rh Rh Rh Rh Rh Rh Rh Rh Rh Rh Rh Rh Rh Rh Rh Rh Rh Rh Rh Rh Rh Rh Rh Rh Rh Rh Rh Rh Rh Rh Rh Rh Rh Rh Rh Rh Rh Rh Rh Rh Rh Rh Rh Rh Rh Rh Rh Rh Rh Rh Rh Rh Rh Rh Rh Rh Rh Rh Rh Rh Rh Rh Rh Rh Rh Rh Rh Rh Rh Rh Rh Rh Rh Rh Rh Rh Rh Rh Rh Rh Rh Rh Rh Rh Rh Rh Rh Rh Rh Rh Rh Rh Rh Rh Rh Rh Rh Rh Rh Rh La", "lowest_form_A": [[-1.9, 8.8, 0.58], [-3.8, 6.89, 0.99], [-1.9, 11.11, 1.77], [-1.9, 8.11, 21.77], [-3.8, 9.9, 22.55], [-1.9, 11.8, 22.96], [1.9, 2.79, 0.58], [0.0, 0.88, 0.99], [1.9, 5.11, 1.77], [1.9, 2.1, 21.77], [0.0, 3.89, 22.55], [1.9, 5.79, 22.96], [1.9, 8.8, 0.58], [0.0, 6.89, 0.99], [1.9, 11.11, 1.77], [1.9, 8.11, 21.77], [0.0, 9.9, 22.55], [1.9, 11.8, 22.96], [5.7, 8.8, 0.58], [3.8, 6.89, 0.99], [5.7, 11.11, 1.77], [5.7, 8.11, 21.77], [3.8, 9.9, 22.55], [5.7, 11.8, 22.96], [-3.8, 9.32, 2.27], [-1.9, 7.53, 2.86], [-3.8, 11.73, 3.48], [-1.9, 9.94, 4.13], [-3.79, 8.14, 4.69], [-1.9, 6.36, 5.27], [-3.81, 10.57, 5.89], [-1.89, 8.77, 6.5], [-3.79, 6.98, 7.1], [-1.89, 11.22, 7.66], [-3.81, 9.4, 8.28], [-1.88, 7.57, 8.91], [-3.8, 11.8, 9.5], [-1.9, 9.99, 9.97], [-3.76, 8.25, 10.67], [-1.91, 9.35, 12.35], [-3.87, 11.1, 12.75], [-3.76, 8.66, 14.09], [-1.91, 10.44, 14.67], [-3.76, 6.24, 15.22], [-1.91, 8.03, 15.86], [-3.82, 9.85, 16.46], [-1.91, 11.67, 17.05], [-3.81, 7.45, 17.65], [-1.92, 9.27, 18.27], [-3.82, 11.08, 18.85], [-1.91, 6.86, 19.43], [-3.81, 8.67, 20.06], [-1.9, 10.5, 20.67], [-3.8, 6.29, 21.28], [0.0, 3.31, 2.27], [1.9, 1.52, 2.85], [0.0, 5.72, 3.48], [1.9, 3.92, 4.11], [0.0, 2.13, 4.69], [1.91, 0.35, 5.26], [0.0, 4.55, 5.9], [1.9, 2.75, 6.51], [0.01, 0.97, 7.09], [1.9, 5.19, 7.67], [0.0, 3.4, 8.32], [1.91, 1.59, 8.92], [-0.03, 5.84, 9.54], [1.89, 4.02, 10.06], [0.0, 2.15, 10.78], [1.94, 0.32, 11.2], [2.05, 3.0, 12.36], [0.11, 4.55, 12.01], [1.94, 0.78, 13.61], [0.0, 2.61, 14.02], [1.85, 4.41, 14.59], [0.0, 0.23, 15.27], [1.9, 2.05, 15.88], [-0.02, 3.85, 16.43], [1.88, 5.64, 17.04], [-0.01, 1.46, 17.66], [1.89, 3.26, 18.27], [-0.01, 5.06, 18.85], [1.89, 0.86, 19.44], [-0.0, 2.67, 20.06], [1.9, 4.49, 20.69], [-0.0, 0.28, 21.27], [0.0, 9.32, 2.27], [1.9, 7.53, 2.86], [0.0, 11.73, 3.48], [1.91, 9.94, 4.11], [0.01, 8.15, 4.68], [1.9, 6.36, 5.26], [0.02, 10.58, 5.89], [1.91, 8.76, 6.5], [0.0, 6.97, 7.08], [1.92, 11.2, 7.68], [0.02, 9.39, 8.27], [1.9, 7.6, 8.9], [0.02, 11.8, 9.52], [1.94, 10.02, 10.04], [-0.0, 8.3, 10.7], [1.91, 6.37, 11.19], [1.83, 9.07, 12.35], [0.04, 11.1, 12.74], [1.81, 6.79, 13.58], [-0.05, 8.65, 14.07], [1.89, 10.41, 14.65], [-0.06, 6.24, 15.24], [1.86, 8.05, 15.9], [-0.01, 9.86, 16.47], [1.89, 11.66, 17.05], [-0.02, 7.46, 17.66], [1.9, 9.28, 18.27], [0.0, 11.08, 18.85], [1.89, 6.87, 19.43], [-0.01, 8.67, 20.05], [1.9, 10.5, 20.69], [-0.0, 6.29, 21.27], [3.8, 9.32, 2.27], [5.7, 7.53, 2.85], [3.81, 11.73, 3.48], [5.7, 9.93, 4.12], [3.81, 8.15, 4.69], [5.71, 6.36, 5.26], [3.81, 10.56, 5.9], [5.71, 8.77, 6.52], [3.8, 6.98, 7.08], [5.71, 11.2, 7.7], [3.83, 9.41, 8.31], [5.71, 7.58, 8.92], [3.86, 11.8, 9.57], [5.72, 10.03, 10.08], [3.8, 8.2, 10.72], [5.69, 6.28, 11.2], [5.61, 9.06, 12.38], [3.63, 10.88, 12.7], [5.68, 6.79, 13.58], [3.75, 8.59, 14.08], [5.69, 10.43, 14.61], [3.76, 6.23, 15.27], [5.69, 8.05, 15.88], [3.8, 9.86, 16.45], [5.69, 11.65, 17.02], [3.79, 7.46, 17.66], [5.69, 9.28, 18.28], [3.79, 11.07, 18.86], [5.69, 6.87, 19.44], [3.8, 8.68, 20.06], [5.7, 10.5, 20.69], [3.8, 6.29, 21.28], [-1.81, 6.59, 12.36]], "top_of_the_easiest_route_A": [[-1.9, 8.8, 0.58], [-3.8, 6.89, 0.99], [-1.9, 11.11, 1.77], [-1.9, 8.11, 21.77], [-3.8, 9.9, 22.55], [-1.9, 11.8, 22.96], [1.9, 2.79, 0.58], [0.0, 0.88, 0.99], [1.9, 5.11, 1.77], [1.9, 2.1, 21.77], [0.0, 3.89, 22.55], [1.9, 5.79, 22.96], [1.9, 8.8, 0.58], [0.0, 6.89, 0.99], [1.9, 11.11, 1.77], [1.9, 8.11, 21.77], [0.0, 9.9, 22.55], [1.9, 11.8, 22.96], [5.7, 8.8, 0.58], [3.8, 6.89, 0.99], [5.7, 11.11, 1.77], [5.7, 8.11, 21.77], [3.8, 9.9, 22.55], [5.7, 11.8, 22.96], [-3.81, 9.3, 2.26], [-1.9, 7.5, 2.84], [-3.81, 11.69, 3.48], [-1.91, 9.9, 4.08], [-3.81, 8.07, 4.68], [-1.91, 6.28, 5.27], [-3.82, 10.45, 5.89], [-1.93, 8.66, 6.41], [-3.84, 6.83, 7.03], [-2.02, 11.0, 7.71], [-3.86, 11.94, 9.35], [-2.63, 10.1, 10.33], [-3.83, 7.66, 11.6], [-1.91, 5.88, 11.25], [-1.81, 9.29, 12.42], [-3.71, 11.18, 12.78], [-1.88, 6.98, 13.51], [-3.8, 8.8, 14.06], [-1.87, 10.56, 14.69], [-3.79, 6.37, 15.25], [-1.89, 8.17, 15.89], [-3.79, 9.96, 16.48], [-1.89, 11.75, 17.06], [-3.8, 7.54, 17.66], [-1.89, 9.35, 18.29], [-3.79, 11.14, 18.87], [-1.9, 6.92, 19.43], [-3.8, 8.72, 20.07], [-1.9, 10.53, 20.69], [-3.8, 6.31, 21.28], [-0.0, 3.29, 2.26], [1.9, 1.49, 2.84], [-0.0, 5.67, 3.48], [1.89, 3.86, 4.11], [0.0, 2.08, 4.69], [1.87, 0.27, 5.23], [-0.0, 4.47, 5.89], [1.93, 2.66, 6.52], [-0.0, 0.84, 7.08], [1.92, 5.06, 7.66], [0.07, 3.24, 8.28], [1.9, 1.37, 8.89], [0.01, 5.54, 9.53], [2.44, 3.62, 9.84], [0.08, 2.12, 10.74], [1.77, 0.07, 11.19], [1.87, 3.37, 12.28], [0.02, 5.15, 12.83], [1.88, 0.99, 13.51], [0.02, 2.77, 14.04], [1.93, 4.56, 14.64], [0.02, 0.36, 15.27], [1.92, 2.16, 15.88], [0.01, 3.96, 16.46], [1.92, 5.74, 17.05], [0.01, 1.54, 17.66], [1.91, 3.34, 18.28], [0.0, 5.13, 18.86], [1.91, 0.91, 19.44], [0.0, 2.71, 20.07], [1.9, 4.52, 20.69], [0.0, 0.31, 21.28], [-0.0, 9.3, 2.26], [1.89, 7.5, 2.85], [-0.01, 11.7, 3.48], [1.89, 9.87, 4.09], [-0.02, 8.07, 4.68], [1.9, 6.27, 5.25], [-0.03, 10.49, 5.85], [1.87, 8.65, 6.48], [-0.03, 6.84, 7.09], [1.89, 11.08, 7.62], [-0.02, 9.35, 8.19], [1.69, 7.46, 9.0], [-0.08, 11.64, 9.48], [1.76, 9.82, 9.97], [0.07, 7.58, 11.6], [2.02, 5.93, 11.16], [1.92, 9.35, 12.37], [-0.04, 11.2, 12.81], [1.96, 6.97, 13.48], [0.05, 8.77, 14.08], [1.9, 10.58, 14.66], [0.02, 6.36, 15.26], [1.93, 8.16, 15.89], [0.02, 9.95, 16.49], [1.9, 11.75, 17.06], [0.01, 7.54, 17.66], [1.91, 9.34, 18.29], [0.01, 11.14, 18.87], [1.9, 6.92, 19.44], [0.0, 8.72, 20.07], [1.91, 10.53, 20.69], [0.0, 6.31, 21.28], [3.8, 9.3, 2.25], [5.71, 7.5, 2.86], [3.8, 11.68, 3.47], [5.7, 9.88, 4.1], [3.79, 8.1, 4.67], [5.69, 6.28, 5.27], [3.79, 10.47, 5.87], [5.7, 8.66, 6.47], [3.77, 6.88, 7.01], [5.68, 11.06, 7.66], [3.74, 9.23, 8.27], [5.73, 7.45, 8.83], [3.74, 11.54, 9.54], [5.69, 9.77, 9.91], [3.7, 8.13, 10.81], [5.72, 6.38, 11.19], [5.7, 9.26, 12.33], [3.76, 11.19, 12.83], [5.72, 6.98, 13.57], [3.81, 8.78, 14.05], [5.7, 10.56, 14.63], [3.81, 6.36, 15.26], [5.71, 8.17, 15.89], [3.81, 9.96, 16.47], [5.71, 11.75, 17.03], [3.82, 7.54, 17.67], [5.71, 9.35, 18.28], [3.81, 11.14, 18.86], [5.71, 6.92, 19.44], [3.81, 8.72, 20.07], [5.71, 10.53, 20.69], [3.8, 6.31, 21.28], [-2.1, 7.8, 9.17]]}, "notes_on_the_results": {"doubts": ["For La in place of Rh, with one Rh vacancy, at the boundary: its highest hop along [001] moves 5 atoms at once, by 8.5 Å in all, in a cell only 9.7 Å wide, so its barrier may depend on that width.", "For La as an interstitial, or on a site beside an interstitial Rh atom, at the boundary: its highest hop along [1-30] moves 7 atoms at once, by 12.8 Å in all, in a cell only 9.7 Å wide, so its barrier may depend on that width."]}, "run_times": ["search for forms and paths on the learned potential PET-MAD, 28 runs (107 to 153 atoms): 2 to 4,292 s each on 8 vCPUs (AMD EPYC, Intel Xeon).", "search for forms and paths on the learned potential PET-MAD, 2 runs (151 to 153 atoms): 1,835 to 5,855 s each on 16 vCPUs (AMD EPYC).", "force constants on the learned potential PET-MAD, from which DFT's optimiser starts, 17 runs (151 to 153 atoms): 39 to 196 s each on 8 vCPUs (AMD EPYC, Intel Xeon).", "r²SCAN relaxations of forms, paths and saddles in the DFT code, 26 runs (151 to 153 atoms): 12 to 182 s each on one H100.", "r²SCAN single point, with a search for lower electronic states, in the DFT code, 22 runs (107 to 153 atoms): 34 to 66 s each on one H100.", "PBEsol stresses of the perfect crystal, for its lattice, in the DFT code (1 atoms): 6 s on 16 vCPUs (AMD EPYC).", "PBEsol single point, with a search for lower electronic states, in the DFT code, 9 runs (151 to 153 atoms): 24 to 28 s each on one H100.", "RPBE stresses of the perfect crystal, for its lattice, in the DFT code (1 atoms): 5 s on 16 vCPUs (AMD EPYC).", "RPBE single point, with a search for lower electronic states, in the DFT code, 9 runs (151 to 153 atoms): 27 to 48 s each on one H100.", "r²SCAN single point, with a search for lower electronic states, in the DFT code, 2 runs (108 to 152 atoms): 39 to 40 s each on one H200.", "PBEsol single point, with a search for lower electronic states, in the DFT code (152 atoms): 24 s on one H200.", "RPBE single point, with a search for lower electronic states, in the DFT code (152 atoms): 23 s on one H200.", "r²SCAN relaxations of forms, paths and saddles in the DFT code, 4 runs (107 to 108 atoms): 431 to 1,151 s each on 8 vCPUs (AMD EPYC 9755).", "PBEsol single point, with a search for lower electronic states, in the DFT code, 4 runs (107 to 108 atoms): 139 to 603 s each on 8 vCPUs (AMD EPYC, AMD EPYC 9755).", "RPBE single point, with a search for lower electronic states, in the DFT code, 4 runs (107 to 108 atoms): 259 to 510 s each on 8 vCPUs (AMD EPYC, AMD EPYC 9755)."]}